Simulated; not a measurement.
{"formula": "BaCoP", "space_group": "Cmce", "property": "magnetic moments under pressure", "method": {"name": "r²SCAN, from cells of slightly less and more volume with the shape and atoms relaxed, at 0 K", "program": "dft", "known_error": "In our tests of r²SCAN on three strongly magnetic metals, the net moment's fall with pressure was within 12% of the measured one in two of them, but three times too small in YFe₂, and in 29 crystals whose d ln m/d ln V was 1 or more, another meta-GGA found no magnetic order in half, and typically differed by a factor of two in the rest."}, "notes": ["The remaining notes are on the crystal's structure and ground state.", "r²SCAN puts the magnetic metals Cr, Fe and Co too low in energy beside many of their compounds, so one that has been made can seem unstable, most of all where that element is among its competing phases.", "r²SCAN can give a metal moments that are too large, or that the real one lacks, and can choose the wrong order."], "caution": "The crystal's structure or ground state is in some doubt; see the notes after the results.", "structure": {"cell": {"a": 9.925, "b": 7.383, "c": 7.366}, "sites": [["Ba", "8d", 0.1852, 0, 0], ["Co", "8f", 0, 0.1184, 0.3806], ["P", "8f", 0, 0.1733, 0.6727]], "relaxed_in": "r²SCAN", "starting_structure": "a calculated one from the Open Quantum Materials Database"}, "values": {"log_moment_slope_with_log_volume": 1.49, "hydrostatic_bulk_modulus_GPa": 63.8}, "ground_state": {"method": "r²SCAN", "program": "dft", "energy_above_hull_meV_per_atom": 34, "magnetic_order": "antiferromagnetic"}, "notes_on_the_results": {"notes": ["With 2% less and more volume (steps of 0.02 in ln V), and the shape and atoms relaxed, in the same magnetic order, the pressure changes by +1.34 and −1.21 GPa, which is a bulk modulus of 63.8 GPa. Each 1% of volume changes a by 0.57%, b by 0.21% and c by 0.22%.", "The integral of the spin density's size, which is 0.40 μB per atom, changes by −2.98% when squeezed and by +2.98% when stretched, so d ln m/d ln V is 1.49.", "The remaining notes are on the crystal's structure and ground state.", "In its magnetic order, a distortion strains the crystal by up to 0.3% and shifts atoms by up to 0.01 Å, which is averaged out in the structure that is given."]}, "run_times": {"this_property": ["r²SCAN relaxation in a fixed cell, 9 runs (24 atoms, 200 k-points, spin-polarised): from 2.5 min (1 step) to 6.3 min (4 steps) on 16 vCPUs, summing to 46 min."]}}